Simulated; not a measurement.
{"formula": "TiNbO4", "space_group": "I-4m2", "property": "magnetic ground state among collinear orders", "method": {"name": "r²SCAN+U (U = 1.4 eV on Ti)", "program": "dft", "known_error": "On oxides and halides with a U in our tests, it told rightly whether a magnet has a net moment or is an antiferromagnet in 158 of 184, missed measured ordered moments by 0.3 μB on average, and gave an order to 10 of 11 that really have none. Its competing phases and elements may have used any of our builds. Put on one zero, their energies agreed within 0.13 meV per atom in nine of ten, but about one magnetic run in fifty ended in another state."}, "notes": ["The moments are spins alone, and a site's is that within a sphere whose radius is about 0.4 of its atom's shortest bond.", "The polarisation is averaged over about 0.1 eV.", "A U can give moments to a compound with one d electron that really has none, as it does the metal SrVO₃, and VO₂, whose ions really pair."], "caution": "Some of these results are doubtful; see the notes after them.", "structure": {"cell": {"a": 3.917, "c": 9.807}, "sites": [["Ti", "2a", 0, 0, 0], ["Nb", "2c", 0, 0.5, 0.25], ["O", "4e", 0, 0, 0.2101], ["O", "4f", 0, 0.5, 0.048]], "relaxed_in": "r²SCAN+U (U = 1.4 eV on Ti)", "starting_structure": "a calculated one from the Alexandria database"}, "values": {"magnetic_order": "ferromagnetic", "kind_of_order_is_decided_in_this_method": false, "net_moment_μB_per_formula_unit": 0.82, "magnetisation_T": 0.13, "site_moments_μB": {"Ti": 0.54, "Nb": 0.08}, "spin_polarisation_at_fermi_level_percent": 69, "list_of_orders": [{"order": "parallel spins", "energy_meV_per_magnetic_atom": 0}, {"order": "spins opposed in none of the Ti–Ti pairs at 3.92 Å and all at 5.63 Å", "energy_meV_per_magnetic_atom": 1.8}, {"order": "spins opposed in 1/4 of the Ti–Ti pairs at 3.92 Å and 1/4 at 5.63 Å", "energy_meV_per_magnetic_atom": 9.9}, {"order": "spins opposed in half of the Ti–Ti pairs at 3.92 Å and half at 5.63 Å", "energy_meV_per_magnetic_atom": 25}, {"order": "spins opposed in all of the Ti–Ti pairs at 3.92 Å and half at 5.63 Å", "energy_meV_per_magnetic_atom": 59}]}, "ground_state": {"method": "r²SCAN+U", "program": "dft", "energy_above_hull_meV_per_atom": 34}, "notes_on_the_results": {"notes": ["By their coarse meshes of k-points, the list's energies can be several meV off.", "The crystal lies 34 meV per atom above another structure of this formula, one from Alexandria in space group C2/m.", "The magnetic order is undecided, since the lowest states are too close to rank with confidence. One of them has opposed spins and no net moment, and the values are for another. The pairs that O bridges at over 140° are Ti–O–Ti at 3.92 Å (153°).", "This is the lowest state found from ten collinear starts. The list's distances and energies, per Ti, are from rougher runs with fewer k-points, on the structure relaxed from parallel spins. With the full k-points, and relaxed only where that promised a gain, the best other state lies 2.3 meV per Ti higher. The list leaves out the state without moments, which lies at +289.", "The electrons with a U may settle in several states, and this is the lowest that a search found in this cell.", "The crystal comes out as a metal with its U, which suits insulators: a U favours moments, and an order of charges or orbitals that would open a gap can be missed."]}}